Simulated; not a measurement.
{"material": "amorphous SiO₂/largely crystalline HfO₂ with an oxide layer of Ca, at 3.6×10¹⁴ cations/cm²", "family": "thinner and thicker dipole layers between amorphous silica and largely crystalline hafnia", "design": {"dopant": "Ca", "codopant": null, "share": 50, "cations": 4}, "added_cations_1e14_per_cm2": {"Ca": 3.63}, "method": "Learned potentials made this structure. NEP89 quenched the two films, and PET-MAD relaxed them, and then, with every mass set to 25 u, melted the middle of the stack at 5000 K, held it at 3200 K for 4.5 ps, cooled it to 1400 K in 9 ps and then to 100 K, and relaxed it. r²SCAN at 500 eV (PAW, Γ point, dipole correction) then relaxed it for up to 12 steps, towards 0.12 eV/Å. Atoms tagged 0 stayed where the potentials put them, and those tagged 2 moved as one body. The undoped stacks' and crystalline oxides' values were calculated beforehand in the DFT code, with the same PAW files. A threshold shift is the vacuum step of a blank, which is the same stack with a layer of HfO₂, less this stack's. The blank's layer has as many cations as this one. What HSE06 adds to the blank is taken from a blank with eight. No cell was tested for whether bonds still join the silica to the hafnia.", "check_against_measurements": "At this dose the method failed its check. With La, Al and Y, mean shifts from the blank were 0.165 V off, where predicting no shift gives 0.166, though the three came out in the measured order. From the stack with no layer, which wasn't the check's zero, they were 0.05 V off. The measured values were interpolated or scaled from other doses, and the other elements and quantities are unchecked at this one. No measured shift was compared for Ca.", "limits": "There is no silicon channel, gate metal or fixed charge, and the layer was put at the interface by hand. The potentials have no explicit long-range electrostatics. PET-MAD's energies favour large dipoles more than r²SCAN's do, so it probably exaggerates differences between layers. The slab's free faces can set its gap. The melt's height is fixed by an assumed volume for each oxide, which the added thickness mostly repeats.", "note": "This is one small glass. Its step scatters from glass to glass by 0.6 to 1.2 V, depending on the layer, so only the mean of many is a prediction. A state's shares are as the DFT code divides it among the atoms, and another division would give other shares.", "zero_of_the_shifts": "The blank only adds HfO₂ to HfO₂, which should shift nothing, yet its vacuum step lies 0.21 ± 0.05 V from that of the stack with no layer, for an unknown cause. So the zero of these shifts is unsure by about that much, and those from the blank were mostly more negative than the measured ones.", "threshold_shift_of_all_cells_V": {"mean": -0.455, "standard_error": 0.08, "cells": 128, "mean_from_the_stack_with_no_layer": -0.241}, "r2SCAN": {"vacuum_step_hafnia_less_silica_eV": -1.079, "slab_gap_eV": 4.568, "highest_filled_state_shares": {"O": 0.95, "Si": 0.0, "Hf": 0.05, "Ca": 0.0}, "lowest_empty_state_shares": {"O": 0.4, "Si": 0.0, "Hf": 0.6, "Ca": 0.0}, "threshold_shift_V": 0.318, "largest_force_left_eV_per_angstrom": 0.444, "dopants": {"Ca": {"effective_coordination_number": 5.03, "oxygen_bond_angstrom": 2.37, "share_of_its_oxygens_on_Si": 0.6, "share_of_its_oxygens_on_Hf": 0.65}}, "Si_O_Si_bridges": 45, "oxygens_on_one_Si": 8, "O_O_bonds": 0}, "structure_from_the_learned_potentials": {"cell_angstrom": [10.5, 10.5, 28.0], "elements": "O Si O O O Si Si Si Si O O Si O O Si O O Si O O O Si O O O O O Si Si Si O O O O O Si O Si O Si O O O Si Si O O O Si Si O O Si O Si O O O O O O Si O O Si O O O O O O Si Hf O O Hf O Hf O Hf O O Hf O Hf O O O O O Hf Hf Hf O O Hf O O O Hf O Hf O Hf O O O O Hf Hf Hf Hf O Hf O O O Hf O O O O O Hf O Hf O O O O Hf O O O O Hf O O O O O Hf O O O Ca Ca Ca O O O Ca", "tags": "00010110100001111010110111100011010001011100000110011110100001100101011122221121112222111111222122112222111122111222211221212211111221112122221111111111", "positions_angstrom": [[9.705, 2.914, 5.582], [5.353, 4.503, 6.993], [2.316, 9.972, 6.106], [7.469, 3.37, 11.184], [0.91, 6.389, 7.922], [0.161, 7.193, 11.542], [5.595, 0.815, 13.618], [0.956, 6.766, 6.323], [2.656, 8.869, 11.653], [6.154, 0.969, 8.188], [7.594, 1.298, 6.02], [10.492, 2.656, 8.732], [0.578, 3.699, 7.637], [5.942, 10.016, 12.724], [6.165, 3.562, 12.129], [1.562, 6.989, 10.442], [2.292, 9.841, 10.396], [9.18, 1.547, 6.358], [6.984, 8.295, 10.497], [6.654, 5.392, 6.613], [0.714, 3.098, 12.221], [2.707, 0.382, 13.827], [1.204, 1.643, 9.11], [7.749, 8.954, 16.835], [9.354, 7.56, 12.704], [4.034, 4.051, 16.633], [8.148, 5.853, 10.862], [7.882, 5.614, 7.619], [3.874, 9.891, 6.643], [2.011, 6.292, 9.108], [1.195, 8.309, 12.284], [4.818, 3.996, 11.25], [5.508, 2.968, 6.476], [2.72, 4.687, 9.612], [10.183, 0.298, 6.009], [0.75, 9.684, 6.572], [4.953, 0.424, 5.94], [8.151, 7.343, 9.924], [9.308, 1.839, 7.957], [0.609, 4.463, 13.143], [0.061, 0.48, 10.863], [4.238, 2.119, 9.549], [0.666, 5.363, 5.5], [6.073, 1.426, 6.622], [3.725, 6.947, 6.805], [9.153, 5.271, 6.774], [5.13, 4.514, 8.614], [0.264, 5.622, 12.044], [8.371, 4.29, 10.243], [10.303, 4.247, 6.315], [4.221, 5.457, 6.348], [9.789, 3.53, 9.95], [1.077, 0.082, 9.594], [6.257, 2.212, 13.035], [4.13, 3.776, 9.699], [3.804, 10.355, 8.207], [9.283, 1.333, 12.846], [2.442, 7.147, 5.869], [4.506, 8.368, 6.568], [0.769, 9.697, 8.205], [0.193, 8.203, 6.106], [5.717, 8.862, 11.518], [3.146, 9.545, 13.048], [7.91, 7.113, 8.269], [4.909, 0.551, 9.157], [4.111, 8.073, 11.398], [7.689, 4.542, 8.84], [5.29, 10.122, 10.385], [3.37, 6.848, 8.402], [1.336, 0.808, 13.075], [9.696, 7.731, 10.245], [0.187, 1.562, 12.164], [0.823, 6.583, 22.062], [0.815, 2.581, 20.494], [0.823, 5.106, 20.678], [4.321, 1.329, 22.074], [8.086, 0.949, 17.622], [2.343, 10.331, 17.271], [2.573, 5.432, 22.494], [0.942, 2.777, 18.299], [4.037, 1.292, 13.693], [6.119, 9.128, 18.861], [6.071, 3.992, 20.968], [6.073, 0.181, 22.5], [0.82, 1.326, 22.073], [7.819, 10.36, 20.679], [6.373, 4.818, 13.142], [2.515, 3.932, 18.919], [2.782, 6.655, 17.718], [0.748, 6.375, 16.213], [9.595, 5.131, 16.125], [4.28, 3.004, 18.298], [7.822, 6.582, 22.064], [4.318, 7.83, 20.486], [0.821, 10.361, 20.672], [7.757, 6.449, 13.178], [2.57, 2.623, 22.448], [7.816, 2.582, 20.488], [8.014, 3.754, 16.533], [9.544, 10.13, 17.085], [6.074, 7.872, 22.442], [7.821, 1.331, 22.072], [4.322, 10.357, 20.685], [2.571, 3.99, 20.972], [9.556, 3.486, 18.84], [2.867, 1.579, 18.025], [9.429, 0.132, 15.249], [8.011, 6.204, 15.119], [6.071, 9.244, 20.97], [9.57, 9.247, 20.958], [6.217, 10.381, 17.045], [2.585, 5.335, 15.929], [6.2, 7.548, 12.696], [4.322, 6.577, 22.069], [2.565, 7.875, 22.439], [9.564, 2.626, 22.45], [7.817, 7.832, 20.479], [0.788, 7.426, 18.051], [5.987, 6.737, 17.842], [9.572, 5.437, 22.492], [4.321, 5.106, 20.679], [9.829, 4.347, 14.181], [9.572, 7.877, 22.429], [4.338, 7.862, 18.329], [4.318, 2.578, 20.489], [2.57, 9.243, 20.964], [4.093, 6.223, 15.074], [0.72, 3.851, 16.646], [9.555, 8.835, 18.818], [0.494, 0.889, 17.748], [7.762, 7.654, 18.36], [9.573, 0.182, 22.49], [6.072, 5.431, 22.492], [0.788, 8.948, 16.836], [4.341, 9.451, 17.009], [7.691, 2.79, 18.297], [2.567, 0.18, 22.493], [2.353, 0.183, 15.354], [7.821, 5.109, 20.676], [0.824, 7.831, 20.475], [6.068, 2.623, 22.443], [9.57, 3.994, 20.973], [6.092, 3.942, 18.844], [2.524, 8.977, 18.842], [5.725, 1.631, 17.837], [5.972, 5.284, 16.068], [4.268, 6.134, 12.885], [8.402, 2.047, 14.705], [9.322, 6.4, 17.865], [6.265, 0.619, 15.099], [1.978, 4.82, 13.959], [9.982, 9.636, 13.429]]}, "structure_after_r2SCAN": {"cell_angstrom": [10.5, 10.5, 28.0], "elements": "O Si O O O Si Si Si Si O O Si O O Si O O Si O O O Si O O O O O Si Si Si O O O O O Si O Si O Si O O O Si Si O O O Si Si O O Si O Si O O O O O O Si O O Si O O O O O O Si Hf O O Hf O Hf O Hf O O Hf O Hf O O O O O Hf Hf Hf O O Hf O O O Hf O Hf O Hf O O O O Hf Hf Hf Hf O Hf O O O Hf O O O O O Hf O Hf O O O O Hf O O O O Hf O O O O O Hf O O O Ca Ca Ca O O O Ca", "tags": "00010110100001111010110111100011010001011100000110011110100001100101011122221121112222111111222122112222111122111222211221212211111221112122221111111111", "positions_angstrom": [[9.705, 2.914, 5.582], [5.353, 4.503, 6.993], [2.316, 9.972, 6.106], [7.331, 3.342, 11.137], [0.91, 6.389, 7.922], [-0.196, 7.17, 11.648], [5.249, 0.643, 13.314], [0.956, 6.766, 6.323], [2.38, 8.545, 11.36], [6.154, 0.969, 8.188], [7.594, 1.298, 6.02], [10.492, 2.656, 8.732], [0.578, 3.699, 7.637], [5.832, 9.796, 12.647], [5.996, 3.458, 12.049], [1.796, 7.17, 10.432], [2.156, 9.858, 10.39], [9.18, 1.547, 6.358], [6.896, 8.228, 10.47], [6.654, 5.392, 6.613], [0.574, 3.085, 12.155], [2.413, 0.09, 13.458], [1.204, 1.643, 9.11], [7.297, 8.699, 16.412], [9.083, 7.377, 12.753], [3.647, 3.64, 16.199], [8.052, 5.787, 10.859], [7.882, 5.614, 7.619], [3.874, 9.891, 6.643], [2.011, 6.292, 9.108], [0.786, 8.359, 12.117], [4.685, 4.012, 11.206], [5.508, 2.968, 6.476], [2.648, 4.694, 9.564], [10.183, 0.298, 6.009], [0.75, 9.684, 6.572], [4.953, 0.424, 5.94], [8.038, 7.257, 9.92], [9.308, 1.839, 7.957], [0.344, 4.51, 12.936], [-0.2, 0.516, 10.686], [4.22, 2.126, 9.515], [0.666, 5.363, 5.5], [6.073, 1.426, 6.622], [3.725, 6.947, 6.805], [9.153, 5.271, 6.774], [5.13, 4.514, 8.614], [0.204, 5.606, 11.711], [8.304, 4.234, 10.247], [10.303, 4.247, 6.315], [4.221, 5.457, 6.348], [9.728, 3.486, 9.947], [0.98, 0.093, 9.575], [5.986, 2.008, 12.763], [4.074, 3.775, 9.651], [3.804, 10.355, 8.207], [9.034, 1.494, 12.649], [2.442, 7.147, 5.869], [4.506, 8.368, 6.568], [0.769, 9.697, 8.205], [0.193, 8.203, 6.106], [5.554, 8.696, 11.416], [2.843, 9.162, 12.863], [7.91, 7.113, 8.269], [4.909, 0.551, 9.157], [4.027, 7.968, 11.193], [7.689, 4.542, 8.84], [5.248, 10.082, 10.356], [3.37, 6.848, 8.402], [1.042, 0.65, 12.828], [9.573, 7.695, 10.25], [-0.02, 1.584, 12.035], [0.386, 6.34, 21.604], [0.377, 2.338, 20.036], [0.386, 4.863, 20.22], [3.884, 1.086, 21.617], [7.709, 0.73, 17.005], [1.905, 10.054, 16.842], [2.135, 5.19, 22.036], [0.518, 2.464, 17.855], [3.699, 1.027, 13.11], [5.705, 8.861, 18.436], [5.633, 3.749, 20.51], [5.636, -0.062, 22.043], [0.382, 1.083, 21.616], [7.382, 10.117, 20.222], [6.179, 4.587, 13.204], [2.089, 3.663, 18.434], [2.376, 6.353, 17.496], [0.381, 6.065, 16.034], [9.231, 4.876, 15.965], [3.852, 2.643, 17.895], [7.384, 6.339, 21.607], [3.88, 7.587, 20.029], [0.384, 10.118, 20.215], [7.538, 6.206, 13.245], [2.132, 2.38, 21.991], [7.379, 2.34, 20.031], [7.602, 3.46, 16.142], [9.122, 9.807, 16.537], [5.636, 7.629, 21.984], [7.383, 1.088, 21.615], [3.885, 10.114, 20.228], [2.134, 3.748, 20.515], [9.135, 3.239, 18.372], [2.405, 1.245, 17.741], [8.923, -0.294, 14.685], [7.618, 6.055, 15.178], [5.633, 9.001, 20.512], [9.133, 9.004, 20.501], [5.776, 10.094, 16.678], [2.266, 5.097, 15.751], [6.045, 7.316, 12.584], [3.884, 6.334, 21.612], [2.127, 7.632, 21.982], [9.126, 2.384, 21.993], [7.379, 7.589, 20.022], [0.396, 7.228, 17.75], [5.583, 6.444, 17.544], [9.135, 5.194, 22.034], [3.883, 4.863, 20.221], [9.429, 4.628, 13.793], [9.134, 7.635, 21.972], [3.94, 7.577, 17.896], [3.88, 2.336, 20.031], [2.132, 9.0, 20.507], [3.795, 6.058, 15.02], [0.292, 3.494, 16.178], [9.124, 8.622, 18.361], [0.047, 0.621, 17.19], [7.35, 7.376, 17.918], [9.135, -0.06, 22.032], [5.634, 5.188, 22.035], [0.393, 8.668, 16.395], [3.924, 9.152, 16.596], [7.261, 2.469, 17.879], [2.129, -0.062, 22.035], [2.186, 0.102, 15.023], [7.383, 4.867, 20.219], [0.386, 7.589, 20.018], [5.631, 2.38, 21.986], [9.132, 3.751, 20.516], [5.655, 3.67, 18.355], [2.08, 8.706, 18.412], [5.362, 1.263, 17.65], [5.62, 4.891, 15.877], [4.048, 6.1, 12.819], [7.919, 1.718, 14.537], [8.958, 6.123, 17.648], [5.739, 0.554, 14.858], [1.679, 4.846, 13.777], [9.289, 9.676, 12.652]]}, "run_times": ["melt and quench of 2 cells with the learned potential PET-MAD, 64 runs (152 atoms): 1,801 to 5,402 s each on 4 vCPUs (AMD EPYC, Intel Xeon).", "r²SCAN relaxation, 128 runs (152 atoms): 85 to 883 s each on 16 vCPUs (AMD EPYC, Intel Xeon).", "HSE06 single point, 4 runs (152 atoms): 352 to 643 s each on 16 vCPUs (AMD EPYC, Intel Xeon)."]}